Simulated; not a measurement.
{"formula": "SrZnOTe", "space_group": "P2_12_12_1", "property": "effective masses", "method": {"name": "r²SCAN without spin–orbit coupling or phonons, as the bare bands' conductivity masses, averaged over each edge's carriers at 300 K", "program": "The DFT code and BoltzTraP2 26.3.1", "known_error": "In our tests against HSE06 with spin–orbit coupling, r²SCAN's mean masses were 8% off for the electrons of 12 semiconductors and 13% off for the holes of nine, which were mostly too light."}, "notes": ["A carrier's mass is the harmonic mean over directions.", "The distance to the next band is the least at one k-point, among the states within 0.1 eV of the edge.", "Spin–orbit coupling on its heavy atoms can change the masses markedly.", "The remaining notes are on the crystal's structure and ground state.", "The gap in r²SCAN is typically 20 to 30% too narrow, by our tests.", "With spin–orbit coupling a gap in r²SCAN is usually too narrow, so it needn't be nearer the real one than the gap without."], "caution": "The crystal's structure or ground state is in some doubt; see the notes after the results.", "structure": {"cell": {"a": 6.244, "b": 7.446, "c": 7.952}, "sites": [["Sr", "4a", 0.0867, -0.0051, 0.3039], ["Zn", "4a", 0.0966, 0.314, 0.5937], ["O", "4a", 0.1051, 0.7645, 0.089], ["Te", "4a", 0.0914, 0.6729, 0.6324]], "relaxed_in": "r²SCAN", "starting_structure": "a calculated one from the Open Quantum Materials Database"}, "values": {"electron_mass_mₑ": 0.25, "electron_masses_by_direction_mₑ": {"along c": 0.23, "along a": 0.26, "along b": 0.27}, "electron_density_of_states_mass_mₑ": 0.24, "effective_density_of_conduction_states_at_300_K_per_cm3": 2.9e+18, "conduction_bottom_at": "Γ", "distance_to_the_next_conduction_band_eV": 0.78, "hole_mass_mₑ": 1.7, "hole_masses_by_direction_mₑ": {"along a": 0.9, "along c": 3.0, "along b": 3.2}, "hole_density_of_states_mass_mₑ": 2.0, "effective_density_of_valence_states_at_300_K_per_cm3": 7.3e+19, "valence_top_at": "Γ", "distance_to_the_next_valence_band_eV": 0.07}, "ground_state": {"method": "r²SCAN", "program": "dft", "energy_above_hull_meV_per_atom": 65, "magnetic_order": "none"}, "notes_on_the_results": {"notes": ["The remaining notes are on the crystal's structure and ground state.", "Another structure of this formula, one from OQMD in space group P6_3mc, lies 53 meV per atom below the crystal."]}, "run_times": {"this_property": ["r²SCAN single point with band energies, 6 runs (16 atoms, 36 k-points): from 20 s (bands at 39 k-points) to 70 s (bands at 202 k-points) on 16 vCPUs (Intel Xeon), summing to 5.2 min.", "BoltzTraP2, band interpolation and Boltzmann transport (16 atoms, 5 bands, 566 irreducible k-points): 14 s on 4 vCPUs (AMD EPYC).", "Together these used 83 vCPU-minutes."]}}